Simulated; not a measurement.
{"formula": "DyMo2SbO9", "space_group": "C2/c", "property": "electric field gradients and quadrupole couplings", "method": {"name": "r²SCAN", "program": "our DFT code", "known_error": "In our tests on 74 crystals, 83 quadrupole couplings of various elements lay typically 10% from the measured ones, and within 25% four times in five, though small ones can be far off."}, "notes": ["The gradients are for atoms at rest. Vzz is the tensor's principal value of largest size. A coupling is the size of eQVzz/h, for the isotope's tabulated quadrupole moment Q (Stone, IAEA, INDC(NDS)-0833, 2021). A site's number counts its element's sites in the structure's order.", "Spin–orbit coupling is left out, which can move the gradients at and beside Sb. In our tests it moved some heavy elements' by next to nothing, and Bi's in Bi₂Se₃ by over half.", "Any hyperfine field from the 4f moments of Dy is left out.", "The remaining notes are on the crystal's structure and ground state.", "Dy is calculated as trivalent, with its 4f electrons held in the core, so their moment and levels are left out. Its PAW file is pslibrary's, regenerated with an added f projector that was set by agreement with VASP.", "The gap in r²SCAN is usually too narrow, but the 4f levels that are left out, above all Pr's and Tb's, can really lie inside a wide gap, and make the real one narrower still.", "The ground state's values with spin–orbit coupling are our DFT code's without it, plus the changes that VASP finds in r²SCAN, since our DFT code can't add it with our PAW files that hold 4f electrons in the core."], "caution": "Some of these results are doubtful; see the notes after them.", "structure": {"cell": {"a": 12.901, "b": 14.098, "c": 10.708, "beta": 123.9}, "sites": [["Dy", "4e", 0, 0.1259, 0.25], ["Dy", "4e", 0, 0.6712, 0.25], ["Mo", "8f", 0.1533, 0.1066, 0.0266], ["Mo", "8f", 0.2462, 0.1882, 0.6956], ["Sb", "8f", 0.1352, 0.4821, 0.5345], ["O", "8f", 0.0183, 0.4416, 0.6012], ["O", "8f", 0.0808, 0.0143, 0.8988], ["O", "8f", 0.0831, 0.2141, 0.9339], ["O", "8f", 0.1175, 0.2625, 0.2725], ["O", "8f", 0.1339, 0.0881, 0.1757], ["O", "8f", 0.1401, 0.1651, 0.5042], ["O", "8f", 0.1785, 0.2693, 0.7545], ["O", "8f", 0.1873, 0.4085, 0.9229], ["O", "8f", 0.2135, 0.423, 0.2014]], "relaxed_in": "r²SCAN", "starting_structure": "a calculated one from the Materials Project"}, "values": {"sites": {"Dy1": {"Vzz_1e21_V_per_m2": null}, "Dy2": {"Vzz_1e21_V_per_m2": null}, "Mo1": {"Vzz_1e21_V_per_m2": 8.68, "asymmetry": 0.28, "isotope": "95Mo", "quadrupole_coupling_size_MHz": 4.62, "highest_NQR_line_MHz": 1.36}, "Mo2": {"Vzz_1e21_V_per_m2": 1.7, "asymmetry": 0.42, "isotope": "95Mo", "quadrupole_coupling_size_MHz": 0.905, "highest_NQR_line_MHz": 0.263}, "Sb": {"Vzz_1e21_V_per_m2": -39.9, "asymmetry": 0.06, "Vzz_axis": "at 38° to its shortest bond (to O)", "isotope": "121Sb", "quadrupole_coupling_size_MHz": 523, "highest_NQR_line_MHz": 157}, "O1": {"Vzz_1e21_V_per_m2": 6.4, "asymmetry": 0.9, "isotope": "17O", "quadrupole_coupling_size_MHz": 3.96, "highest_NQR_line_MHz": 1.06}, "O2": {"Vzz_1e21_V_per_m2": 2.37, "asymmetry": 0.99, "isotope": "17O", "quadrupole_coupling_size_MHz": 1.47, "highest_NQR_line_MHz": 0.389}, "O3": {"Vzz_1e21_V_per_m2": 2.58, "asymmetry": 0.27, "isotope": "17O", "quadrupole_coupling_size_MHz": 1.59, "highest_NQR_line_MHz": 0.472}, "O4": {"Vzz_1e21_V_per_m2": -2.44, "asymmetry": 0.74, "isotope": "17O", "quadrupole_coupling_size_MHz": 1.51, "highest_NQR_line_MHz": 0.416}, "O5": {"Vzz_1e21_V_per_m2": -3.19, "asymmetry": 0.83, "isotope": "17O", "quadrupole_coupling_size_MHz": 1.97, "highest_NQR_line_MHz": 0.537}, "O6": {"Vzz_1e21_V_per_m2": 2.46, "asymmetry": 0.53, "isotope": "17O", "quadrupole_coupling_size_MHz": 1.52, "highest_NQR_line_MHz": 0.435}, "O7": {"Vzz_1e21_V_per_m2": 1.81, "asymmetry": 0.75, "isotope": "17O", "quadrupole_coupling_size_MHz": 1.12, "highest_NQR_line_MHz": 0.308}, "O8": {"Vzz_1e21_V_per_m2": 3.84, "asymmetry": 0.55, "isotope": "17O", "quadrupole_coupling_size_MHz": 2.38, "highest_NQR_line_MHz": 0.678}, "O9": {"Vzz_1e21_V_per_m2": 8.7, "asymmetry": 0.1, "isotope": "17O", "quadrupole_coupling_size_MHz": 5.38, "highest_NQR_line_MHz": 1.61}}}, "ground_state": {"method": "r²SCAN", "program": "our DFT code", "energy_above_hull_meV_per_atom": 0, "magnetic_order_without_4f_moments": "none"}, "notes_on_the_results": {"notes": ["In 10²¹ V/m², Vzz comes out as +6.5 (asymmetry 0.50) at Dy1 and +5.56 (asymmetry 0.02) at Dy2. That isn't given as a value, since the 4f electrons are frozen as a round shell, which leaves out their own gradient.", "Among the atoms of Sb, Vzz lies along 2 different directions.", "By Löwdin's projections, Sb's p orbital along the axis of Vzz holds 0.84 electrons, and the two across it 0.49 each on average. These counts move charge from anions to cations, so they compare only between sites with like neighbours, and to about 0.03 electron. In our tests such counts followed large changes of a gradient, but not always those of about 10%.", "Where the asymmetry is near 1, Vzz's sign and axis say little."]}, "run_times": {"this_property": ["Our DFT code, r²SCAN single point with electric field gradients (52 atoms, 48 k-points): 46 s on 16 vCPUs (AMD EPYC).", "Our DFT code, r²SCAN single point (52 atoms, 48 k-points): 54 s on 16 vCPUs (AMD EPYC).", "Together these used 27 vCPU-minutes."]}}